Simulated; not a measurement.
{"formula": "NaTl2MoCl6", "space_group": "R-3m", "property": "magnetic ground state among collinear orders", "method": {"name": "r²SCAN+U+rVV10 (U = 2.7 eV on Mo)", "program": "dft", "known_error": "On oxides and halides with a U in our tests, it told rightly whether a magnet has a net moment or is an antiferromagnet in 158 of 184, missed measured ordered moments by 0.3 μB on average, and gave an order to 10 of 11 that really have none. Its competing phases and elements may have used any of our builds. Put on one zero, their energies agreed within 0.13 meV per atom in nine of ten, but about one magnetic run in fifty ended in another state."}, "notes": ["The moments are spins alone, and a site's is that within a sphere whose radius is about 0.4 of its atom's shortest bond. That holds only a third to three quarters of a 4d or 5d ion's spin.", "A label such as Mo1 counts that element's sites, in the structure's order.", "The values with spin–orbit coupling rest on a further run, with no atom moved and the spins started along c. All the others leave it out."], "caution": "Some of these results are doubtful; see the notes after them.", "values": {"magnetic_order": "antiferromagnetic", "kind_of_order_is_decided_in_this_method": true, "net_moment_μB_per_formula_unit": 0.0, "site_moments_μB": {"Mo1": [2.14, -2.14], "Mo2": [2.11, -2.11]}, "with_spin_orbit": {"sizes_of_spin_moments_μB": {"Mo": 2.12}}, "without_it_on_the_same_k_points": {"sizes_of_spin_moments_μB": {"Mo": 2.12}}, "list_of_orders": [{"order": "the ground state's order (spins opposed in 2/3 of the Mo1–Mo1 pairs at 7.04 Å, 2/3 of the Mo2–Mo2 pairs at 7.04 Å and 2/3 of the Mo1–Mo2 pairs at 7.51 Å)", "energy_meV_per_magnetic_atom": -2.6}, {"order": "spins opposed in 2/3 of the Mo1–Mo1 pairs at 7.04 Å, 2/3 of the Mo2–Mo2 pairs at 7.04 Å and half of the Mo1–Mo2 pairs at 7.51 Å", "energy_meV_per_magnetic_atom": -2.5}, {"order": "spins opposed in 2/3 of the Mo1–Mo1 pairs at 7.04 Å, 2/3 of the Mo2–Mo2 pairs at 7.04 Å and 1/3 of the Mo1–Mo2 pairs at 7.51 Å", "energy_meV_per_magnetic_atom": -2.4}, {"order": "parallel spins", "energy_meV_per_magnetic_atom": 0}]}, "structure": {"cell": {"a": 7.044, "c": 37.884}, "sites": [["Na", "6c", 0, 0, 0.0856], ["Tl", "6c", 0, 0, 0.1967], ["Tl", "6c", 0, 0, 0.3633], ["Mo", "3a", 0, 0, 0], ["Mo", "3b", 0, 0, 0.5], ["Cl", "18h", 0.1657, 0.8343, 0.9625], ["Cl", "18h", 0.1641, 0.8359, 0.5372]], "relaxed_in": "r²SCAN+U+rVV10 (U = 2.7 eV on Mo)", "starting_structure": "a calculated one from the Alexandria database"}, "ground_state": {"method": "r²SCAN+U+rVV10", "program": "dft", "energy_above_hull_meV_per_atom": 5}, "notes_on_the_results": {"notes": ["By their coarse meshes of k-points, the list's energies can be several meV off.", "Spins are opposed in 2/3 of the Mo1–Mo1 pairs at 7.04 Å and in 2/3 of the Mo2–Mo2 pairs at 7.04 Å. The spins form alternating (110) layers, 3.5 Å apart. With its spins parallel, the net moment is 3.00 μB per formula unit, which counts the spin outside the spheres too.", "This is the lowest state found from eight collinear starts. The list's distances and energies, per Mo, are from rougher runs with fewer k-points, on the structure relaxed from parallel spins. With the full k-points, and relaxed only where that promised a gain, this state lies 2.6 meV per Mo below parallel spins. Relaxing this order promised next to no gain, so its structure is the one to which the parallel start relaxed. The list leaves out further states, from −1.3 up.", "The ground state's band edges weren't searched for again with spin–orbit coupling, so its gap with that may be too wide.", "The gap in r²SCAN+U+rVV10 may be too narrow, but a U on Mo or W can also open a gap in a crystal that is really a metal."]}}